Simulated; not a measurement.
{"formula": "ZrCu4Ag", "space_group": "F-43m", "property": "vacancy", "of": {"defect": "Cu vacancy", "charge": 0}, "method": {"name": "r²SCAN supercell, relaxed in a fixed cell", "program": "dft", "known_error": "In 25 pure metals the vacancy's energy was 0.3 eV from the measured one on average and up to 1.1 eV off; no alloy or metallic compound was checked, and of magnetic compounds only two oxides, whose O vacancies were 0.3 and 0.9 eV too high."}, "notes": ["It is in a supercell of 48 atoms that repeats every 9.8 Å.", "In the compound the chemical potential of Cu is at most its element's, and wherever it is lower, the vacancy costs less by as much."], "values": {"formation_energy_with_its_atom_put_in_its_element_eV": 1.21, "the_same_with_no_atom_moved_eV": 1.27, "element_as": "fcc Cu (space group Fm-3m)", "change_of_net_moment_muB": 0.0}, "structure": {"cell": {"a": 6.935}, "sites": [["Zr", "4a", 0, 0, 0], ["Cu", "16e", 0.6244, 0.6244, 0.6244], ["Ag", "4c", 0.25, 0.25, 0.25]], "relaxed_in": "r²SCAN", "starting_structure": "a calculated one from the Materials Project"}, "ground_state": {"method": "r²SCAN", "program": "dft", "energy_above_hull_meV_per_atom": 0, "magnetic_order": "none"}, "notes_on_the_results": {"notes": ["Relaxing moves the nearest atoms: 6 Cu by 0.06 Å inwards; 3 Ag by under 0.01 Å; 3 Zr by under 0.01 Å.", "A learned potential (PET-OMat) gave DFT its first guess, and found no other low minimum by pushing the atoms around this vacancy."]}, "run_times": {"this_property": ["The learned potential PET-OMat, relaxations of a supercell with a vacancy (47 atoms, 1 defect position): 32 s on 16 vCPUs (AMD EPYC).", "r²SCAN relaxation in a fixed cell, 2 runs (3×3×3 k-mesh, 4 steps): 35 s (48 atoms) and 37 s (47 atoms) on 16 vCPUs (AMD EPYC).", "r²SCAN single point, 3 runs (47 atoms): from 33 s (3×3×3 k-mesh, spin-polarised) to 82 s (6×6×6 k-mesh) on 16 vCPUs (AMD EPYC), summing to 2.7 min.", "r²SCAN single point, 3 runs: from 6 s (6 atoms, 6×6×6 k-mesh) to 53 s (47 atoms, 3×3×3 k-mesh) on 4 vCPUs (Intel Xeon), summing to 74 s.", "Together these used 75 vCPU-minutes.", "Its runs, timed or not, include those on the perfect crystal, but not any shared ones behind its element's energy."]}}